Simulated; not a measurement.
{"formula": "KLiNpSe3", "space_group": "P2_1/m", "property": "magnetic ground state among collinear orders", "method": {"name": "r²SCAN+rVV10", "program": "dft", "known_error": "On compounds of Ce, Yb and the actinides in our tests, it told rightly whether a magnet has a net moment or is an antiferromagnet in 29 of 41, and gave moments to 30 of 43 that have no magnetic order."}, "notes": ["The moments are spins alone, and a site's is that within a sphere whose radius is about 0.4 of its atom's shortest bond.", "A label such as Se1 counts that element's sites, in the structure's order.", "The values with spin–orbit coupling rest on a further run, with no atom moved and the spins started along c. All the others leave it out. A small change in an actinide's spin doesn't show that the coupling matters little.", "A partly filled 5f shell has several states in r²SCAN, and a calculation can end in one that is up to 0.1 eV per atom above the lowest, with another gap and another ranking of the magnetic orders.", "The moments on neptunium are the spins alone, without the orbital moment, which opposes the spin and is usually as large or larger. The real moments on neptunium, and their order, may be quite different, or they may vanish.", "The fillings of the 5f orbitals in these states weren't compared, so some of the difference between them may not be a coupling of the spins.", "r²SCAN puts the filled 5f levels of neptunium too high and the empty ones too low, so the real gap may be much wider than r²SCAN's.", "With spin–orbit coupling a gap in r²SCAN+rVV10 is usually too narrow, so it needn't be nearer the real one than the gap without."], "caution": "Some of these results are doubtful; see the notes after them.", "structure": {"cell": {"a": 8.877, "b": 4.228, "c": 9.296, "beta": 105.19}, "sites": [["K", "2e", 0.2033, 0.25, 0.2518], ["Li", "2e", 0.0794, 0.25, 0.591], ["Np", "2e", 0.6797, 0.25, 0.157], ["Se", "2e", 0.1181, 0.25, 0.8703], ["Se", "2e", 0.5406, 0.25, 0.8406], ["Se", "2e", 0.7886, 0.25, 0.4617]], "relaxed_in": "r²SCAN+rVV10", "starting_structure": "a calculated one from the Alexandria database"}, "values": {"magnetic_order": "antiferromagnetic", "kind_of_order_is_decided_in_this_method": true, "net_moment_μB_per_formula_unit": 0.0, "site_moments_μB": {"Np": [3.02, -3.02], "Se1": [0.05, -0.05], "Se3": [0.04, -0.04]}, "with_spin_orbit": {"sizes_of_spin_moments_μB": {"Np": 2.85}}, "without_it_on_the_same_k_points": {"sizes_of_spin_moments_μB": {"Np": 3.02}}, "list_of_orders": [{"order": "the ground state's order (spins opposed in half of the Np–Np pairs at 4.22 Å, all at 7.38 Å and all at 7.60 Å)", "energy_meV_per_magnetic_atom": -111}, {"order": "spins opposed in half of the Np–Np pairs at 4.22 Å, none at 7.38 Å and all at 7.60 Å", "energy_meV_per_magnetic_atom": -111}, {"order": "spins opposed in 3/4 of the Np–Np pairs at 4.22 Å, half at 7.38 Å and half at 7.60 Å", "energy_meV_per_magnetic_atom": -110}, {"order": "spins opposed in half of the Np–Np pairs at 4.22 Å, all at 7.38 Å and none at 7.60 Å", "energy_meV_per_magnetic_atom": -1.2}, {"order": "parallel spins", "energy_meV_per_magnetic_atom": 0}]}, "ground_state": {"method": "r²SCAN+rVV10", "program": "dft", "energy_above_hull_meV_per_atom": 25}, "notes_on_the_results": {"notes": ["By their coarse meshes of k-points, the list's energies can be several meV off.", "The crystal lies 25 meV per atom above another structure of this formula, one from OQMD in space group Cmcm.", "Spins are parallel out to 4.23 Å, and opposed in all of the Np–Np pairs at 4.28 Å. The spins form alternating (100) layers, 3.1 to 5.5 Å apart.", "This is the lowest state found from nine collinear starts. The list's distances and energies, per Np, are from rougher runs with fewer k-points, on the structure relaxed from parallel spins. With the two compared states relaxed and with the full k-points, this state lies 115 meV per Np below parallel spins. The list leaves out further states, from −1.1 up. In the list, the state at 0 is a metal."]}}